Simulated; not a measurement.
{"formula": "Cu2Cd0.7Zn0.3GeTe4", "space_group": "I-42m", "property": "random alloy", "of": {"alloy": "Cu2Cd1-xZnxGeTe4", "x": 0.3}, "method": {"name": "r²SCAN+rVV10 on a special quasirandom cell of 80 atoms, at 0 K and without the entropy of mixing; the gap is HSE06's without spin–orbit coupling, self-consistent on one k-point, plus what a dense mesh adds in the end members, and with degenerate band edges averaged", "program": "The DFT code, and icet 4.0 for the arrangement", "known_error": "In our tests on 80 compounds of Cu or Ag, HSE06 missed the measured gap by 0.35 eV on average, and was usually too narrow."}, "notes": ["The gap with spin–orbit coupling is HSE06's, less the 0.15 eV that the coupling takes from the end members' gaps in r²SCAN+rVV10, in proportion.", "In our tests two codes' mixing energies differed by up to 1.3 meV per atom, which here would be 0.05 eV in the interaction parameter.", "The cell holds only 3 Zn atoms, so it is a rough stand-in for a random alloy, above all for the bowing.", "The distances are means over each shared site's 4 nearest atoms.", "The formation energy is relative to fcc Cu, hcp Cd, hcp Zn, diamond Ge and trigonal Te.", "Coordinates of k are in the reciprocal axes of the conventional cell."], "values": {"band_gap_eV": 0.59, "band_gap_with_spin_orbit_eV": 0.44, "gap_type": "indirect", "valence_top_at": "Γ", "conduction_bottom_at": "zone-boundary point k = (0.5, 0.5, 0)", "least_direct_gap_eV": 0.67, "bowing_at_this_x_eV": 0.04, "end_members_gaps_in_this_structure_eV": {"Cu2CdGeTe4": 0.68, "Cu2ZnGeTe4": 0.39}, "mixing_energy_meV_per_atom": 0.8, "interaction_parameter_eV_per_shared_site": 0.03, "formation_energy_eV_per_atom": -0.2, "density_g_per_cm3": 6.05, "volume_Å3_per_atom": 27.75, "volume_above_vegards_law_percent": 0.0, "mean_nearest_neighbour_distances_Å": {"Cd–Te": 2.82, "Zn–Te": 2.66}}, "structure": {"cell": {"a": 6.102, "c": 11.925}, "sites": [["Cu", "4d", 0, 0.5, 0.25], [{"Cd": 0.7, "Zn": 0.3}, "2a", 0, 0, 0], ["Ge", "2b", 0, 0, 0.5], ["Te", "8i", 0.2397, 0.2397, 0.3638]], "relaxed_in": "r²SCAN+rVV10", "starting_structure": "one between the relaxed Cu2CdGeTe4 and Cu2ZnGeTe4, both begun in the structure of Cu2CdGeTe4, which is a calculated one from the Materials Project"}, "ground_state": {"method": "r²SCAN+rVV10", "program": "dft", "energy_above_hull_meV_per_atom": 14}, "notes_on_the_results": {"notes": ["Among measured and predicted phases the hull is of Cu3GeTe4 (I-42m), CdTe (F-43m), GeTe (R-3m) and ZnTe (F-43m), and lies 13 meV per atom below the end members in this structure, from which the mixing energy is taken.", "The structure is the supercell's average, in Cu2CdGeTe4's symmetry, and the atoms lie up to 0.13 Å from its sites. A learned potential took the relaxation's first steps, and DFT finished it."]}, "run_times": {"this_property": ["r²SCAN+rVV10 single point, 6 runs (8 atoms): from 6 s (36 k-points, spin-polarised) to 19 s (200 k-points) on 4 vCPUs, summing to 72 s.", "r²SCAN+rVV10 relaxation (8 atoms, 75 k-points, 5 steps): 19 s on 4 vCPUs (Intel Xeon).", "r²SCAN+rVV10 single point with band energies, 4 runs (8 atoms, 5×5×5 k-mesh): from 13 s (bands at 7 k-points) to 24 s (bands at 70 k-points) on 4 vCPUs, summing to 72 s.", "r²SCAN+rVV10+SOC single point with band energies (8 atoms, 75 k-points, bands at 9 k-points): 59 s on 4 vCPUs (Intel Xeon Platinum 8488C).", "r²SCAN+rVV10+SOC single point with density of states (8 atoms, 75 k-points, 600-point k-mesh for the density of states): 3.8 min on 4 vCPUs (Intel Xeon 6975P-C).", "The learned potential PET-MAD, first guess at the structure, which DFT may not use (8 atoms): 11 s on 4 vCPUs (AMD EPYC).", "r²SCAN+rVV10 single point, 7 runs (8 atoms): from 17 s (147 k-points, light settings) to 42 s (432 k-points) on 4 vCPUs (Intel Xeon), summing to 3.3 min.", "r²SCAN+rVV10 relaxation, 2 runs: 9 s (8 atoms, 200 k-points, 5 steps) and 2.6 min (80 atoms, 2×2×2 k-mesh, 4 steps) on 16 vCPUs (Intel Xeon).", "r²SCAN+rVV10 single point with band energies, 3 runs: from 17 s (8 atoms, 200 k-points, bands at 112 k-points) to 60 s (80 atoms, 1 k-point, bands at 2 k-points) on 16 vCPUs, summing to 97 s.", "r²SCAN+rVV10 single point with band energies, 3 runs (8 atoms): from 9 s (10 k-points, bands at 2 k-points) to 30 s (200 k-points, bands at 14 k-points) on 4 vCPUs (Intel Xeon), summing to 49 s.", "The learned potential PET-MAD, relaxations of the shaken end members, with the choice of their supercell (80 atoms): 44 s on 4 vCPUs (AMD EPYC).", "HSE06 single point with band energies, 4 runs (8 atoms, bands at 2 k-points): from 12 s (10 k-points) to 33 s (75 k-points) on 16 vCPUs, summing to 84 s.", "icet and the learned potential PET-MAD, search for a special quasirandom structure, and its relaxation to start DFT from (80 atoms): 43 s on 4 vCPUs (AMD EPYC).", "r²SCAN+rVV10+SOC single point with band energies, 2 runs (8 atoms, 10 k-points, bands at 2 k-points): 21 to 25 s each on 4 vCPUs (Intel Xeon).", "HSE06 single point with unfolded bands (80 atoms, 1 k-point, bands at 2 k-points): 36 min on 32 vCPUs (Intel Xeon).", "Together these used 22 vCPU-hours.", "Of these, the runs added for a random alloy's supercell (methods run: r²SCAN+rVV10, a learned potential, HSE06, r²SCAN+rVV10+SOC) used 22 vCPU-hours.", "A calculation may also rest on runs that weren't added for it.", "Its runs, timed or not, include those on its pure end members."]}}